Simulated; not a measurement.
{"formula": "NdMg12", "space_group": "I4/mmm", "property": "electric field gradients and quadrupole couplings", "method": {"name": "r²SCAN", "program": "our DFT code", "known_error": "In our tests on 74 crystals, 83 quadrupole couplings of various elements lay typically 10% from the measured ones, and within 25% four times in five, though small ones can be far off."}, "notes": ["The gradients are for atoms at rest. Vzz is the tensor's principal value of largest size. A coupling is the size of eQVzz/h, for the isotope's tabulated quadrupole moment Q (Stone, IAEA, INDC(NDS)-0833, 2021). A site's number counts its element's sites in the structure's order.", "In our tests on five metals of lanthanides with 4f in the core, each relaxed in both codes, our DFT code's and VASP's gradients at atoms other than the lanthanide and Pt differed by up to a quarter, and small ones and their asymmetries by more.", "Any hyperfine field from the 4f moments of Nd is left out.", "The remaining notes are on the crystal's structure and ground state.", "Nd is calculated as trivalent, with its 4f electrons held in the core, so their moment and levels are left out. Its PAW file is pslibrary's, regenerated with an added f projector that was set by agreement with VASP."], "caution": "Some of these results are doubtful; see the notes after them.", "structure": {"cell": {"a": 10.266, "c": 5.89}, "sites": [["Nd", "2a", 0, 0, 0], ["Mg", "8f", 0.25, 0.25, 0.25], ["Mg", "8i", 0.3518, 0, 0], ["Mg", "8j", 0.2873, 0.5, 0]], "relaxed_in": "r²SCAN", "starting_structure": "a measured one from the Crystallography Open Database"}, "values": {"sites": {"Nd": {"Vzz_1e21_V_per_m2": null}, "Mg1": {"Vzz_1e21_V_per_m2": 0.54, "asymmetry": 0.73, "Vzz_axis": "at right angles to c", "isotope": "25Mg", "quadrupole_coupling_size_MHz": 2.6, "highest_NQR_line_MHz": 0.719}, "Mg2": {"Vzz_1e21_V_per_m2": 0.54, "asymmetry": 0.28, "Vzz_axis": "along c", "isotope": "25Mg", "quadrupole_coupling_size_MHz": 2.6, "highest_NQR_line_MHz": 0.768}, "Mg3": {"Vzz_1e21_V_per_m2": 0.55, "asymmetry": 0.56, "Vzz_axis": "at right angles to c", "isotope": "25Mg", "quadrupole_coupling_size_MHz": 2.65, "highest_NQR_line_MHz": 0.753}}}, "ground_state": {"method": "r²SCAN", "program": "our DFT code", "energy_above_hull_meV_per_atom": 0, "magnetic_order_without_4f_moments": "none"}, "notes_on_the_results": {"notes": ["In 10²¹ V/m², Vzz comes out as +0.33 (asymmetry 0.00) at Nd. That isn't given as a value, since the 4f electrons are frozen as a round shell, which leaves out their own gradient.", "At Mg1, a coarser mesh of k-points changes the gradient by 10%."]}, "run_times": {"this_property": ["Our DFT code, r²SCAN single point with electric field gradients (13 atoms, 768 k-points): 10 s on 16 vCPUs (AMD EPYC).", "Our DFT code, r²SCAN single point with electric field gradients (13 atoms, 320 k-points): 17 s on 4 vCPUs (AMD EPYC).", "Together these used 3.8 vCPU-minutes."]}}